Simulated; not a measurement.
{"formula": "Ba2CoRuO6", "space_group": "I4/mmm", "property": "magnetic ground state among collinear orders", "method": {"name": "r²SCAN+U (U = 2.3 eV on Co)", "program": "dft", "known_error": "On oxides and halides with a U in our tests, it told rightly whether a magnet has a net moment or is an antiferromagnet in 158 of 184, missed measured ordered moments by 0.3 μB on average, and gave an order to 10 of 11 that really have none. Its competing phases and elements may have used any of our builds. Put on one zero, their energies agreed within 0.13 meV per atom in nine of ten, but about one magnetic run in fifty ended in another state."}, "notes": ["The moments are spins alone, and a site's is that within a sphere whose radius is about 0.4 of its atom's shortest bond. That holds only a third to three quarters of a 4d or 5d ion's spin.", "A label such as O2 counts that element's sites, in the structure's order.", "With a U, an order of the d orbitals can distort a crystal far more than it really does."], "caution": "Some of these results are doubtful; see the notes after them.", "structure": {"cell": {"a": 5.756, "c": 7.836}, "sites": [["Ba", "4d", 0, 0.5, 0.25], ["Co", "2a", 0, 0, 0], ["Ru", "2b", 0, 0, 0.5], ["O", "4e", 0, 0, 0.2523], ["O", "8h", 0.2619, 0.2619, 0]], "relaxed_in": "r²SCAN+U (U = 2.3 eV on Co)", "starting_structure": "a calculated one from the Alexandria database"}, "values": {"magnetic_order": "antiferromagnetic", "kind_of_order_is_decided_in_this_method": true, "net_moment_μB_per_formula_unit": 0.0, "site_moments_μB": {"Co": [2.72, -2.72], "Ru": [1.13, -1.13], "O2": [0.17, -0.17], "O1": [0.08, -0.08]}, "list_of_orders": [{"order": "spins opposed in 1/4 of the Co–Ru pairs at 4.03 Å", "energy_meV_per_magnetic_atom": -2.3}, {"order": "the ground state's order (spins opposed in 1/3 of the Co–Ru pairs at 4.03 Å)", "energy_meV_per_magnetic_atom": -1.9}, {"order": "parallel spins", "energy_meV_per_magnetic_atom": 0}, {"order": "spins opposed in 2/3 of the Co–Ru pairs at 4.03 Å", "energy_meV_per_magnetic_atom": 3.3}, {"order": "Co opposed to Ru (spins opposed in all of the Co–Ru pairs at 4.03 Å)", "energy_meV_per_magnetic_atom": 10.5}]}, "ground_state": {"method": "r²SCAN+U", "program": "dft", "energy_above_hull_meV_per_atom": 38}, "notes_on_the_results": {"notes": ["By their coarse meshes of k-points, the list's energies can be several meV off.", "The crystal's relaxation began in space group Fm-3m with 10 atoms in the primitive cell, and didn't keep that symmetry.", "The crystal lies 38 meV per atom above another structure of this formula, one from our own calculations in space group C2/m.", "Spins are opposed in all of the Co–Ru pairs at 3.92 Å and in none at 4.07 Å. The spins form alternating (001) layers, 3.9 Å apart. In the usual cubic axes of the undistorted crystal, they are (100) layers. The pairs that O bridges at over 140° are Co–O–Ru at 3.92 Å (180°), all opposed; and Co–O–Ru at 4.07 Å (180°), all parallel.", "This is the lowest state found from 11 collinear starts. The list's distances and energies, per Co or Ru atom, are from rougher runs with fewer k-points, on the structure relaxed from parallel spins. With the two compared states relaxed and with the full k-points, this state lies 16.1 meV per Co or Ru atom below parallel spins. The order that is lowest in the list ends 13.2 meV per Co or Ru atom above this one. The list leaves out further states, from +6.9 up.", "This order ends lower than in the list, after a relaxation that strains the crystal by up to 2.7% and shifts atoms by up to 0.06 Å.", "The electrons with a U may settle in several states, and this is the lowest that a search found in this cell. The orbitals with a U have less symmetry than the starting structure, and the atoms were free to follow. A run that starts from free atoms' orbitals, with high parallel spins, ends instead in another metallic state. That lies 69 meV per atom above the lowest state that a search of the orbitals finds, with both on a starting guess that a learned potential had relaxed and DFT hadn't.", "The crystal comes out as a metal with its U, which suits insulators: a U favours moments, and an order of charges or orbitals that would open a gap can be missed.", "The ground state leaves out spin–orbit coupling, which is strong on Ru, and can change or remove the moments, and with them the order and any gap."]}}